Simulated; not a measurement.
{"material": "Fd-3m YIr₂(111) on R-3m Ti₅Al₂C₃(0001)", "family": "joints between two conductors", "design": {"substrate": "Ti5Al2C3", "film": "YIr2", "fit": 1}, "method": "One abrupt interface between two stoichiometric slabs in vacuum, at 0 K, with the film strained to the substrate. Each crystal was relaxed beforehand in r²SCAN+rVV10 in VASP. The learned potential PET-MAD ranked its faces and endings, and with D3 chose the arrangement, and but for a ferromagnet set the film's thinning and inner displacements and each slab's far face, which DFT holds as they are. r²SCAN+rVV10 in our DFT code (PAW, 480 eV, dipole correction) relaxed up to 6 Å on each side of the interface, and the same atoms of each slab alone, for up to three pairs of endings. The values are those of the pair with the highest work of separation less what its two cuts cost in the potential.", "check_against_measurements": {"summary": "The works were compared with published values for 30 pairs. The 6 pairs of solid elements, whose values rest on estimated surface energies, were 0.27 J/m² off (root mean square), but the 24 of a metal on a carbide, nitride or boride, mostly measured as liquid drops and then raised by 28% (the median by which the solid metals' calculated surface energies exceed their liquids' measured surface tensions), were 1.3 J/m² too high on average, and their differences hardly beat predicting none (1.15 against 1.26 J/m²). The work functions of 41 faces, nearly all of elements, were 0.31 eV off, and 0.11 eV too low on average. Works between other compounds, and the distance, are unchecked. About a fifth of the library was added after this comparison: most of its magnets, ordered alloys and semimetals, every crystal of over 24 atoms, and those with Pr, Nd or a noble gas.", "properties": {"work of separation": {"bar": "missed, with an error in a change of 1.18 J/m², against a bar of 0.45 and 1.44 for predicting no change", "least_change_taken_as_resolved": "1.45 J/m²"}, "contact potential": {"bar": "missed, with an error in a change of 0.41 eV, against a bar of 0.30 and 0.82 for predicting no change", "least_change_taken_as_resolved": "0.45 eV"}}}, "known_limit": "Where a line on other endings gives only their values, their warnings weren't printed. Such an ending may have a field, charge in its bands, next to no gap or rearranged atoms, as about half of those in a test of junctions did.", "warnings": ["Nothing tests whether the two crystals would react, or whether this interface could be grown. Other faces, endings or oxygen contents can give very different values."], "substrate": {"formula": "Ti5Al2C3", "space_group": "R-3m", "lattice_lengths_A": [3.061, 3.061, 48.44], "face": "(0001)", "cells_in_the_ending": 1, "outer_planes_before_relaxing": "Ti, C at 1.1 Å, Ti at 2.4 Å", "bare_work_function_eV": 4.82}, "film": {"formula": "YIr2", "space_group": "Fd-3m", "lattice_lengths_A": [7.514, 7.514, 7.514], "face": "(111)", "cells_in_the_ending": 1, "outer_planes_before_relaxing": "Ir, Y at 0.5 Å, Ir₃ at 2.2 Å", "bare_work_function_eV": 3.52}, "fit": "1 cell of YIr₂(111) on 3 of Ti₅Al₂C₃(0001), with [1-10] along [10-10], in 24.3 Å² and 48 atoms; the film is strained by −0.2% and −0.2% in the plane and +0.4% along its normal", "values": {"work_of_separation_J_per_m2": 4.11, "shortest_distance_across_A": 2.6, "contact_potential_eV": -1.3}, "standard_errors": {}, "definitions": {"work_of_separation_J_per_m2": "The energy to part the interface into two relaxed slabs, with the film still strained.", "shortest_distance_across_A": "The shortest distance between an atom of the substrate and one of the film.", "contact_potential_eV": "The film's work function less the substrate's, on the bare faces that join."}, "search": ["the learned potential PET-MAD, with D3's dispersion, relaxed 72 placings of 9 pairs of endings, and has a work of separation of 4.47 J/m² for this one", "Ti₅Al₂C₃ ends, before relaxing and in one cell of its face, in Ti, C at 1.1 Å, Ti at 2.4 Å", "YIr₂ ends, before relaxing and in one cell of its face, in Ir, Y at 0.5 Å, Ir₃ at 2.2 Å"], "other_endings": ["in the same DFT with Ti₅Al₂C₃ ending in Al, Ti at 2.3 Å and YIr₂ ending in Y, Ir at 0.5 Å, Y at 1.1 Å, Ir₃ at 2.7 Å, which ranks 0.29 J/m² behind: contact potential −0.53 eV and work of separation 4.00 J/m²", "in the same DFT with Ti₅Al₂C₃ ending in Al, Ti at 2.3 Å and YIr₂ ending in Y, Ir at 0.5 Å, Y at 1.1 Å, Ir₃ at 2.7 Å, which ranks 0.30 J/m² behind: contact potential −0.44 eV and work of separation 3.96 J/m²"], "bonding": "shortest distance across 2.60 Å (Ir–Ti, the film's atom first); contacts within 1.17 times their covalent radii and 0.7 Å of both atoms' shortest: Ir–Ti 12.3 per nm² at 2.60–2.62 Å, Y–Ti 12.3 per nm² at 3.26–3.28 Å", "structure": {"cell_A": [[0.0, 5.302, 0.0], [-4.591, -2.651, 0.0], [0.0, 0.0, 43.2]], "symbols": "Al Ti C Ti Al Ti C Ti C Ti Al Ti C Ti Al Ti C Ti C Ti Al Ti C Ti Al Ti C Ti C Ti Y Ir Ir Ir Y Ir Y Ir Ir Ir Y Ir Y Ir Ir Ir Y Ir", "substrate_atoms": 30, "positions_from_the_learned_potential_A": [[-1.52, 0.88, 7.51], [-3.06, -0.0, 9.73], [-3.06, 1.77, 10.9], [-1.53, 0.88, 12.04], [-3.06, 0.0, 14.29], [-1.53, 0.88, 16.57], [-3.06, 1.77, 17.64], [-3.06, 0.0, 18.95], [-1.53, 0.88, 20.23], [-2.99, 1.81, 21.33], [-3.06, 3.53, 7.51], [-4.59, 2.65, 9.73], [-4.59, -0.88, 10.9], [-3.06, 3.53, 12.04], [-4.59, -2.65, 14.29], [-3.06, -1.77, 16.57], [-4.59, -0.89, 17.64], [-4.59, 2.65, 18.95], [-3.06, -1.76, 20.23], [-0.07, 1.82, 21.33], [-4.59, 0.88, 7.51], [-1.53, 2.65, 9.73], [-1.53, 4.42, 10.9], [-4.59, 0.88, 12.04], [-1.53, 2.65, 14.29], [-0.0, 3.53, 16.57], [-1.53, -0.88, 17.64], [-1.53, 2.65, 18.91], [-4.59, 0.88, 20.23], [-1.53, 4.34, 21.33], [-4.59, 2.64, 35.69], [-2.29, 3.94, 34.28], [-0.04, 2.65, 34.28], [-2.28, 1.35, 34.28], [-0.01, -0.0, 32.55], [-3.07, -0.0, 32.15], [-1.54, 2.65, 31.56], [-3.84, 1.33, 29.95], [-1.54, 0.0, 29.95], [-3.84, -1.32, 29.95], [-1.54, 2.65, 28.3], [-0.01, -0.0, 27.78], [-3.07, -0.0, 27.27], [-0.78, 1.33, 25.63], [-3.06, 2.65, 25.63], [-0.77, 3.97, 25.62], [-3.07, -0.0, 24.06], [-1.53, 2.65, 23.27]], "relaxed_positions_A": [[-1.52, 0.88, 7.51], [-3.06, -0.0, 9.73], [-3.06, 1.77, 10.9], [-1.53, 0.88, 12.04], [-3.06, 0.0, 14.29], [-1.53, 0.88, 16.57], [-3.07, 1.77, 17.65], [-3.06, 0.0, 18.94], [-1.53, 0.89, 20.23], [-2.99, 1.79, 21.34], [-3.06, 3.53, 7.51], [-4.59, 2.65, 9.73], [-4.59, -0.88, 10.9], [-3.06, 3.53, 12.04], [-4.59, -2.65, 14.29], [-3.06, -1.77, 16.57], [-4.59, -0.88, 17.65], [-4.59, 2.65, 18.96], [-3.06, -1.77, 20.23], [-0.06, 1.83, 21.33], [-4.59, 0.88, 7.51], [-1.53, 2.65, 9.73], [-1.53, 4.42, 10.9], [-4.59, 0.88, 12.04], [-1.53, 2.65, 14.29], [0.0, 3.53, 16.57], [-1.54, -0.88, 17.65], [-1.53, 2.65, 18.92], [-4.6, 0.89, 20.23], [-1.56, 4.34, 21.33], [-4.57, 2.64, 35.66], [-2.27, 3.94, 34.24], [-0.02, 2.64, 34.24], [-2.26, 1.35, 34.24], [0.01, -0.0, 32.51], [-3.05, -0.0, 32.12], [-1.52, 2.65, 31.52], [-3.82, 1.32, 29.92], [-1.52, -0.0, 29.92], [-3.82, -1.33, 29.92], [-1.53, 2.64, 28.26], [0.01, -0.0, 27.75], [-3.05, -0.0, 27.24], [-0.75, 1.33, 25.6], [-3.06, 2.61, 25.6], [-0.78, 3.98, 25.6], [-3.06, -0.02, 24.07], [-1.52, 2.64, 23.33]], "largest_force_eV_per_A": 0.015}, "run_times": ["structure search with the learned potential PET-MAD and D3 (48 atoms): 138 s on 16 vCPUs (AMD EPYC).", "r²SCAN+rVV10 relaxation of a slab in our DFT code, 7 runs (18 to 48 atoms): 33 to 113 s each on 16 vCPUs (AMD EPYC, Intel Xeon).", "r²SCAN+rVV10 single point of a slab in our DFT code, 7 runs (18 to 48 atoms): 31 to 98 s each on 16 vCPUs (AMD EPYC, Intel Xeon).", "r²SCAN+rVV10 relaxation of a slab in our DFT code (18 atoms): 75 s on 16 vCPUs (AMD EPYC).", "r²SCAN+rVV10 single point of a slab in our DFT code (18 atoms): 87 s on 16 vCPUs (AMD EPYC)."]}